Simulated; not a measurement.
{"formula": "CuAu2GeSe4", "space_group": "I-4", "property": "relaxed structure and formation energy", "method": {"name": "r²SCAN", "program": "dft", "known_error": "On compounds other than oxides and halides in our tests, it missed measured formation enthalpies by 0.06 eV per atom and volumes by 1.6% on average. Its competing phases and elements may have used any of our builds. Put on one zero, their energies agreed within 0.13 meV per atom in nine of ten, but about one magnetic run in fifty ended in another state."}, "notes": ["A learned potential took the relaxation's first steps, and DFT finished it. No distortion of lower symmetry was looked for, except any that an order of spins or orbitals brings, so the crystal may be unstable against one.", "The values with spin–orbit coupling rest on a further run, with no atom moved. All the others leave it out.", "The hull is built from a list of measured and predicted phases of these elements, in the same method. Most of those were relaxed by a learned potential and then loosely by DFT, which in a few left the potential's cell as it was.", "In our tests the cohesive energies of 22 transition metals missed by 0.4 eV per atom on average, and a compound carries its elements' errors in proportion.", "The states at the Fermi level are averaged over about 0.1 eV.", "A label such as Au1 counts that element's sites, in the structure's order.", "The formation energy is relative to fcc Cu, fcc Au, diamond Ge and trigonal Se.", "Our list of phases has no other structure of this formula, so none was compared."], "values": {"formation_energy_eV_per_atom": -0.124, "energy_above_hull_meV_per_atom": 103, "cohesive_energy_eV_per_atom": 3.22, "band_gap_eV": 0.0, "states_at_fermi_level_per_eV_per_atom": 0.62, "unenhanced_sommerfeld_coefficient_mJ_per_K2_per_mol_of_atoms": 1.47, "density_g_per_cm3": 7.42, "volume_Å3_per_atom": 23.66, "magnetic_order": "none", "formation_energy_with_spin_orbit_eV_per_atom": -0.12, "band_gap_with_spin_orbit_eV": 0.0, "states_at_fermi_level_with_spin_orbit_per_eV_per_atom": 0.61, "dimensions_of_bonding": 3, "is_polar": false, "nearest_neighbours_Å": {"Cu–Se": 2.38, "Ge–Se": 2.42, "Au–Se": 2.57}, "neighbours": {"Cu": "4 Se at 2.38 Å [CuSe₄ tetrahedron]", "Au1": "4 Se at 2.57 Å [AuSe₄ tetrahedron, angles 107 to 116°]", "Au2": "4 Se at 2.59 Å [AuSe₄ tetrahedron, angles 107 to 114°]", "Ge": "4 Se at 2.42 Å [GeSe₄ tetrahedron]", "Se": "1 Cu at 2.38 Å, 1 Ge at 2.42 Å and 2 Au at 2.57 and 2.59 Å"}, "lowest_mixture_of_other_formulas": [{"formula": "AuSe", "space_group": "C2/m", "share_of_atoms": 0.333, "formation_energy_eV_per_atom": -0.132, "structure_is_from": "the Materials Project"}, {"formula": "Cu3GeSe4", "space_group": "I-42m", "share_of_atoms": 0.333, "formation_energy_eV_per_atom": -0.312, "structure_is_from": "OQMD"}, {"formula": "GeSe2", "space_group": "P2_1/c", "share_of_atoms": 0.25, "formation_energy_eV_per_atom": -0.317, "structure_is_from": "the Materials Project"}, {"formula": "Au", "share_of_atoms": 0.083}], "energy_above_that_mixture_meV_per_atom": 103}, "structure": {"cell": {"a": 5.829, "c": 11.142}, "sites": [["Cu", "2a", 0, 0, 0], ["Au", "2b", 0, 0, 0.5], ["Au", "2c", 0, 0.5, 0.25], ["Ge", "2d", 0, 0.5, 0.75], ["Se", "8g", 0.2239, 0.2486, 0.8768]], "relaxed_in": "r²SCAN", "before_relaxation": {"source": "a calculated one from the Alexandria database", "space_group": "I-4", "cell": {"a": 5.873, "c": 11.424}, "sites": [["Cu", "2a", 0, 0, 0], ["Au", "2b", 0, 0, 0.5], ["Au", "2c", 0, 0.5, 0.25], ["Ge", "2d", 0, 0.5, 0.75], ["Se", "8g", 0.2258, 0.2472, 0.8772]]}}, "notes_on_the_results": {"notes": ["Through its 4 Se, Cu shares corners with 8 Au and 4 Ge. Through its 4 Se, each Au shares corners with 4 Cu, 4 Au (Au–Se–Au 103°) and 4 Ge. Through its 4 Se, Ge shares corners with 4 Cu and 8 Au.", "No lower state came from starting with parallel or opposed spins."]}, "run_times": {"relaxation_and_ground_state": ["The learned potential PET-MAD, first guess at the structure, which DFT may not use (8 atoms): 16 s on 4 vCPUs (AMD EPYC).", "r²SCAN single point, 7 runs (8 atoms): from 14 s (200 k-points, light settings) to 36 s (432 k-points) on 4 vCPUs (Intel Xeon), summing to 2.8 min.", "r²SCAN single point, 2 runs (16 atoms, spin-polarised, light settings): 14 s (100 k-points) and 24 s (108 k-points) on 16 vCPUs (AMD EPYC).", "r²SCAN relaxation (8 atoms, 200 k-points, 4 steps): 12 s on 16 vCPUs (AMD EPYC).", "r²SCAN single point with band energies (8 atoms, 245 k-points, bands at 150 k-points): 10 s on 16 vCPUs (AMD EPYC).", "r²SCAN single point with density of states (8 atoms, 5×5×5 k-mesh, 10×10×10 k-mesh for the density of states): 11 s on 16 vCPUs (AMD EPYC).", "r²SCAN+SOC single point with density of states (8 atoms, 5×5×5 k-mesh, 10×10×10 k-mesh for the density of states): 22 s on 16 vCPUs (AMD EPYC).", "Together these used 37 vCPU-minutes."]}}